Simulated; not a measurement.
{"formula": "K3Ni2F7", "space_group": "I4/mmm", "property": "relaxed structure and formation energy", "method": {"name": "r²SCAN+U (U = 2.4 eV on Ni)", "program": "dft", "known_error": "On oxides and halides with a U in our tests, it missed measured formation enthalpies by 0.03 eV per atom and volumes by 1% on average. Its competing phases and elements may have used one too. Put on one zero, their energies agreed within 0.13 meV per atom in nine of ten, but about one magnetic run in fifty ended in another state."}, "notes": ["A learned potential took the relaxation's first steps, and DFT finished it. No distortion of lower symmetry was looked for, except any that an order of spins or orbitals brings, so the crystal may be unstable against one.", "The hull is built from a list of measured and predicted phases of these elements, in the same method. Most of those were relaxed by a learned potential and then loosely by DFT, which in a few left the potential's cell as it was.", "The energies of the metals with a U, and of O₂, F₂ and Cl₂, each have a shift that is fitted to measured formation enthalpies.", "In our tests on fluorides of Cr and Co, the method favoured the metal's higher valence by about 0.2 eV per metal atom, which bears on the energy above the hull.", "A label such as K1 counts that element's sites, in the structure's order.", "The formation energy is relative to bcc K, Ni's fitted energy and F₂'s fitted energy.", "Our list of phases has no other structure of this formula, so none was compared.", "Its gap is called direct or indirect in the zone of the magnetic cell, which is twice as large as the crystal's primitive cell and folds its bands.", "In our tests on five chlorides and bromides, the gap in r²SCAN with a U was up to 1.5 eV too narrow. We have tested no fluoride, whose gap may be several eV too narrow.", "r²SCAN+U can choose the wrong magnetic order, or give one to a crystal that really has none."], "values": {"formation_energy_eV_per_atom": -2.728, "energy_above_hull_meV_per_atom": 0, "band_gap_eV": 5.2, "gap_is_direct": false, "least_direct_gap_eV": 5.23, "density_g_per_cm3": 3.6, "volume_Å3_per_atom": 14.12, "magnetic_order": "antiferromagnetic", "kind_of_order_is_decided_in_this_method": true, "net_moment_μB_per_formula_unit": 0.0, "dimensions_of_bonding": 3, "is_polar": false, "nearest_neighbours_Å": {"Ni–F": 1.99, "K–F": 2.62}, "neighbours": {"K1": "12 F (8 at 2.83 and 4 at 2.84 Å) [KF₁₂ cuboctahedron]", "K2": "9 F (1 at 2.62, 4 at 2.75 and 4 at 2.84 Å)", "Ni": "6 F (1 at 1.99, 4 at 2.01 and 1 at 2.02 Å) [NiF₆ octahedron]", "F1": "2 Ni at 2.02 Å (180° apart) and 4 K at 2.84 Å", "F2": "1 Ni at 1.99 Å and 5 K (1 at 2.62 and 4 at 2.84 Å)", "F3": "2 Ni at 2.01 Å (178° apart) and 4 K (2 at 2.75 and 2 at 2.83 Å)"}, "shortest_distances_of_other_pairs_Å": {"K–Ni": 3.39, "K–K": 3.88}, "lowest_mixture_of_other_formulas": [{"formula": "K4Ni3F10", "space_group": "I4/mmm", "share_of_atoms": 0.708, "formation_energy_eV_per_atom": -2.713, "structure_is_from": "Alexandria"}, {"formula": "K2NiF4", "space_group": "I4/mmm", "share_of_atoms": 0.292, "formation_energy_eV_per_atom": -2.765, "structure_is_from": "the Materials Project"}], "energy_above_that_mixture_meV_per_atom": 0}, "structure": {"cell": {"a": 4.015, "c": 21.018}, "sites": [["K", "2a", 0, 0, 0], ["K", "4e", 0, 0, 0.1845], ["Ni", "4e", 0, 0, 0.4038], ["F", "2b", 0, 0, 0.5], ["F", "4e", 0, 0, 0.3089], ["F", "8g", 0, 0.5, 0.095]], "relaxed_in": "r²SCAN+U (U = 2.4 eV on Ni)", "before_relaxation": {"source": "a calculated one from the Materials Project", "space_group": "I4/mmm", "cell": {"a": 4.003, "c": 21.014}, "sites": [["K", "2a", 0, 0, 0], ["K", "4e", 0, 0, 0.1846], ["Ni", "4e", 0, 0, 0.4045], ["F", "2b", 0, 0, 0.5], ["F", "4e", 0, 0, 0.3095], ["F", "8g", 0, 0.5, 0.0945]]}}, "notes_on_the_results": {"notes": ["Through its 6 F, Ni shares corners with 5 Ni (Ni–F–Ni 178 to 180°). That count leaves out K.", "The relaxed crystal is itself among the listed phases, one from the Materials Project, and the Materials Project or the COD lists a sample in its space group.", "Occupations of the d shells' natural orbitals, out of 1 for each spin, with U = 2.4 eV on Ni: Ni, majority 1.00 × 4, 0.99 and minority 1.00 × 3, 0.11, 0.10."]}, "run_times": {"relaxation_and_ground_state": ["r²SCAN+U single point, 10 runs: from 7 s (12 atoms, 64 k-points, light settings) to 16 s (24 atoms, 32 k-points, spin-polarised, light settings) on 4 vCPUs (AMD EPYC), summing to 2.0 min.", "r²SCAN+U single point, 3 runs (24 atoms, spin-polarised): from 7 s (36 k-points, light settings) to 15 s (128 k-points) on 16 vCPUs (AMD EPYC), summing to 29 s.", "r²SCAN+U relaxation (12 atoms, 64 k-points, spin-polarised, 5 steps): 13 s on 4 vCPUs (AMD EPYC).", "r²SCAN+U single point with band energies, 2 runs (24 atoms, 128 k-points, spin-polarised): 22 s (bands at 25 k-points) and 26 s (bands at 49 k-points) on 16 vCPUs (AMD EPYC).", "Together these used 29 vCPU-minutes."]}}